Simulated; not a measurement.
{"formula": "Ti5VPt2", "space_group": "P-4m2", "property": "magnetic moments under pressure", "method": {"name": "r²SCAN, from cells of slightly less and more volume with the shape and atoms relaxed, at 0 K", "program": "dft", "known_error": "In our tests of r²SCAN on three strongly magnetic metals, the net moment's fall with pressure was within 12% of the measured one in two of them, but three times too small in YFe₂, and in 29 crystals whose d ln m/d ln V was 1 or more, another meta-GGA found no magnetic order in half, and typically differed by a factor of two in the rest."}, "notes": ["The values leave out spin–orbit coupling.", "The remaining notes are on the crystal's structure and ground state.", "r²SCAN can give a metal moments that are too large, or that the real one lacks, and can choose the wrong order."], "caution": "The crystal's structure or ground state is in some doubt; see the notes after the results.", "structure": {"cell": {"a": 4.985, "c": 5.003}, "sites": [["Ti", "1a", 0, 0, 0], ["Ti", "4k", 0.2492, 0.5, 0.2537], ["V", "1d", 0, 0, 0.5], ["Pt", "2g", 0, 0.5, 0.753]], "relaxed_in": "r²SCAN", "starting_structure": "a calculated one from the Open Quantum Materials Database"}, "values": {"log_moment_slope_with_log_volume": 4.44, "hydrostatic_bulk_modulus_GPa": 165}, "ground_state": {"method": "r²SCAN", "program": "dft", "energy_above_hull_meV_per_atom": 2, "magnetic_order": "antiferromagnetic"}, "notes_on_the_results": {"notes": ["With 2% less and more volume (steps of 0.02 in ln V), and the shape and atoms relaxed, in the same magnetic order, the pressure changes by +3.44 and −3.16 GPa, which is a bulk modulus of 165 GPa. Each 1% of volume changes a by 0.32% and c by 0.36%.", "The integral of the spin density's size, which is 0.37 μB per atom, changes by −9.28% when squeezed and by +8.50% when stretched, so d ln m/d ln V is 4.44.", "The remaining notes are on the crystal's structure and ground state.", "In its magnetic order, a distortion shifts atoms by up to 0.01 Å, which is averaged out in the structure that is given."]}, "run_times": {"this_property": ["r²SCAN relaxation in a fixed cell, 7 runs (16 atoms, 7×7×7 k-mesh, spin-polarised): from 50 s (1 step) to 82 s (4 steps) on 16 vCPUs (AMD EPYC), summing to 8.1 min."]}}